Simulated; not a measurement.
{"formula": "Ta2O5", "space_group": "C2/c", "property": "point defect", "of": {"defect": "C on Ta's site"}, "method": {"name": "HSE06 supercell at one k-point, with the atoms relaxed from where r²SCAN left them after a search in PBEsol, and corrected for its size, with r²SCAN's changes of energy in a larger supercell of 168 atoms", "program": "VASP 6.6.1, with our DFT code for the band gap and the permittivities, and pydefect 0.10.1 for the correction", "known_error": "This sort of defect wasn't checked systematically, but donors' levels deeper than 0.1 eV were 0.3 eV from measured ones on average, and anion vacancies' 0.5 eV; those tests had no larger supercell and no relaxation in the hybrid. This method failed a later check on impurities of many sorts, though it would have passed without the cases in Ge. It missed 11 of 52 measured levels, and we allowed at most a fifth. With each missed one put at a band edge, it was off by 17% of the gap on average, and a guess of mid-gap by 24%. That leaves out 54 more, which it hadn't settled or hadn't been run for. Of the 33 in hosts other than Ge it missed 2, and was off by 9%, against that guess's 24%."}, "notes": ["Charges from +3 to −1 were calculated, in a supercell of 70 atoms whose images lie 9.7 Å apart. There, at one mean-value k-point, away from Γ, VASP relaxed 59 defect structures with PBEsol, and then, with r²SCAN, the best at each charge that the defect held. A relaxation stops, often at its first step in the second functional, once it is predicted to gain under 4 meV more in the first or 8 meV in the second, and that gain is counted. One that runs out of steps may have up to 50 meV left. The size correction (after Kumagai and Oba) uses a static permittivity of 20 to 47 by axis.", "This C has no valence electron left to give once the defect's charge is −1, so at +3 the further holes are on the host's atoms. Only the nearest neighbours are listed, so longer bonds may be left out.", "In such a compound of Ta, HSE06's gap may be too wide as well as too narrow, and the levels' depths err with it.", "The remaining notes are on the crystal's structure and ground state.", "In a wide-gap oxide of Ti, V, Nb, Ta, Mo or W, the gap in r²SCAN is typically 0 to 15% below the measured edge of absorption, by our tests."], "caution": "Some of these results are doubtful; see the notes after them.", "structure": {"cell": {"a": 12.82, "b": 4.867, "c": 5.534, "beta": 103.83}, "sites": [["Ta", "8f", 0.1403, 0.2463, 0.2653], ["O", "4e", 0, 0.1032, 0.25], ["O", "8f", 0.1103, 0.4452, 0.975], ["O", "8f", 0.2049, 0.0707, 0.6276]], "relaxed_in": "r²SCAN", "starting_structure": "a calculated one from the Open Quantum Materials Database"}, "values": {"host_band_gap_eV": 4.7, "stable_charges": null, "transition_levels": [{"charges": "+3/+2", "above_valence_band_eV": 1.16, "below_conduction_band_eV": 3.55}, {"charges": "+2/-1", "above_valence_band_eV": null, "below_conduction_band_eV": null}]}, "ground_state": {"method": "r²SCAN", "program": "our DFT code", "energy_above_hull_meV_per_atom": 0, "magnetic_order": "none"}, "notes_on_the_results": {"notes": ["VASP then relaxed the perfect cell and five of the defect's structures in HSE06, on the same lattice. The perfect cell's atoms moved by up to 0.04 Å, which gained 0.08 eV, and the defect's structures were given the same moves beforehand. The valence-band top is the perfect cell's highest level, moved by r²SCAN's step from its k-point to the true top. The gap of 4.70 eV is HSE06's by our DFT code on r²SCAN's structure, plus the 0.01 eV by which relaxing widened it at the cell's k-point. These values leave out spin–orbit coupling, which narrows the ground state's gap by 0.04 eV.", "The study in r²SCAN has these doubts. The closed shell at a charge of +1 came out unstable beside a stable open one, from whose structure it wasn't started. So a lower form or spin of it may have been missed, and its energy and levels aren't settled. The hybrid started only from its structures, so a level beside a charge of +1 isn't settled here either.", "With r²SCAN, VASP also relaxed the states that are stable or nearly so in a larger supercell, of 168 atoms whose images lie 12.8 Å apart, and corrected them likewise. That changed their energies by +0.28 eV at +3, +0.18 eV at +2, +0.11 eV at +1, −0.03 eV at 0 and +0.02 eV at −1. HSE06 wasn't run in that cell, and its energies at those charges are given the same changes. A still larger cell might move a level by up to as much again, either way.", "As the Fermi level rises through the gap, the defect's charge seems to go from +3 to +2, then −1. (+3/+2) lies 1.16 eV above the valence-band top and 3.55 eV below the conduction-band bottom. (+2/−1) isn't settled, and came out 1.45 eV above the valence-band top and 3.25 eV below the conduction-band bottom. It takes more than one electron at once (negative U), and there the charge +1 lies 0.86 eV higher and 0 lies 0.32 eV higher.", "Counting from the valence-band top, the study from r²SCAN's energies, in HSE06's gap of 4.69 eV on r²SCAN's structure, has (+3/+2) at 1.17 eV; (+2/−1) at 1.32 eV. Not all of that study's levels are settled.", "At a charge of −1, it has 3 O at 1.25 to 1.31 Å, where Ta had 6 O at 1.83 to 2.15 Å (of which 3 O are now 2.98 to 3.25 Å away), and lies 1.1 Å off the site. At a charge of +2, with one unpaired electron and 70% of the atoms' spin on one O, it has 3 O at 1.28 to 1.31 Å, where Ta had 6 O at 1.83 to 2.15 Å (of which 3 O are now 2.45 to 3.14 Å away), and lies 1.4 Å off the site, and one O atom has moved 1.6 Å off its site, and two O have formed a bond of 1.32 Å. At a charge of +3, it has 3 O at 1.28 to 1.32 Å, where Ta had 6 O at 1.83 to 2.15 Å (of which 3 O are now 2.40 to 3.00 Å away), and lies 1.4 Å off the site, and one O atom has moved 1.7 Å off its site, and two O have formed a bond of 1.45 Å.", "The defect's own relaxation in HSE06 gained 0.02 eV at +3, 0.02 eV at +2, 0.02 eV at +1, 0.04 eV at 0 and 0.02 eV at −1.", "The following capture's numbers are only for information, and aren't settled, since one of its two states isn't counted as stable. At a charge of 0 the defect can capture an electron from the conduction-band bottom, which frees 3.57 eV. The atoms then move, by 3.3 amu^½ Å in mass-weighted distance, and give 1.68 eV to phonons, so the emission peaks at 1.89 eV. Of that relaxation, 0.36 eV is the correction for the cell's size, mostly for the ions' polarisation beyond it. The motion and its forces are only those within the cell. By the forces that set off that motion, the phonons' mean energy is 60 meV, and so the Huang–Rhys factor is 28. That makes the band 0.75 eV wide at half its height in the cold, and 0.82 eV at 300 K. The two states' parabolas cross 0.53 eV up, which is the classical barrier to capture without light. Any error in HSE06's gap passes into these energies. This capture is at the level (0/−1), 1.13 eV above the valence-band top and 3.57 eV below the conduction-band bottom. That isn't among the levels above, since the state at a charge of 0 misses being stable by 0.32 eV where it comes nearest. In that state, with one unpaired electron and 78% of the atoms' spin on one O, it has 3 O at 1.25 to 1.30 Å, where Ta had 6 O at 1.83 to 2.15 Å (of which 3 O are now 2.98 to 3.18 Å away), and lies 1.2 Å off the site.", "This defect has no settled list of stable charges in r²SCAN or HSE06, so the functionals aren't compared on those, or on whether it has donor or acceptor levels. The one level that can be compared is (+3/+2): r²SCAN and HSE06 put it 25% and 25% of the way up their gaps, and differ by under 1% of the gap. Levels that aren't settled in r²SCAN or HSE06 are left out of this comparison, and the functionals may differ more on those. These results aren't independent: the hybrid starts from r²SCAN's structures and spins and tries no other charge, and r²SCAN takes HSE06's band edges. The defect wasn't calculated in DD-RSH-CAM.", "Across a series of dopants on Ta's site in this crystal, r²SCAN, HSE06 and DD-RSH-CAM mostly agree on the trend of the levels that all three give as values. Among 12 dopants, 37 pairs of those levels have the same charges and lie at least 5% of the gap apart in some functional, and all three put 31 of these pairs in the same order. That leaves out any level that one of them doesn't settle, on which they may agree less. On whether a dopant can turn positive, negative, both or neither anywhere in the gap, they agree for 11 of the 12 whose stable charges all three give."]}, "run_times": {"this_property": ["Our DFT code, r²SCAN single point (14 atoms, 60 k-points): 4 s on 4 vCPUs (AMD EPYC).", "Our DFT code, HSE06 single point with band energies (14 atoms, 36 k-points, bands at 7 k-points): 61 s on 16 vCPUs (AMD EPYC).", "Our DFT code, r²SCAN single point with band energies (14 atoms, 120 k-points, bands at 4 k-points): 8 s on 4 vCPUs (AMD EPYC).", "Our DFT code, r²SCAN DFPT Γ-point phonons, permittivity and Born charges with their ground state (14 atoms, 60 k-points, further k-points of its own for the field's response): 23 s on 16 vCPUs (AMD EPYC).", "pydefect, finite-size charge corrections, 69 runs: 2 to 4 s each on 4 vCPUs, summing to 2.6 min.", "Its runs, timed or not, include those on the perfect crystal, and the semilocal search for the defect's structures."]}}